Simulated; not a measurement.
{"formula": "BaZnP2O7", "space_group": "P-1", "property": "point defect", "of": {"defect": "Nd on Ba's site"}, "method": {"name": "r²SCAN supercell at one k-point, searched from several starting structures in PBEsol, corrected for its size, and set against HSE06's band edges, with the 4f electrons of Nd held in the core, as many as Nd³⁺ has", "program": "VASP 6.6.1, with our DFT code for the band edges and the permittivity, and pydefect 0.10.1 for the correction", "known_error": "This sort of defect wasn't checked systematically, but donors' levels deeper than 0.1 eV were 0.4 eV from measured ones on average, and anion vacancies' 0.6 eV; any level at which the 4f shell of Nd gains or loses an electron is missing, and so is any charge that needs one; formation energies were 0.5 eV off for Schottky and Frenkel pairs, nearly all in halides, and a like calculation of neutral oxygen vacancies was 0.8 eV off."}, "notes": ["Charges from +1 to −1 were calculated, in a supercell of 88 atoms whose images lie 10.3 Å apart. There, at one mean-value k-point, away from Γ, VASP relaxed ten defect structures with PBEsol, and then, with r²SCAN, the best at each charge that the defect held. A relaxation stops, often at its first step in the second functional, once it is predicted to gain under 4 meV more in the first or 8 meV in the second, and that gain is counted. One that runs out of steps may have up to 50 meV left. The size correction (after Kumagai and Oba) uses a static permittivity of 7.0 to 10.5 by axis.", "Only the nearest neighbours are listed, so longer bonds may be left out.", "The remaining notes are on the crystal's structure and ground state.", "The gap in r²SCAN is typically 20 to 30% too narrow, by our tests."], "caution": "Some of these results are doubtful; see the notes after them.", "structure": {"cell": {"a": 5.311, "b": 7.357, "c": 7.595, "alpha": 102.57, "beta": 92.5, "gamma": 94.11}, "sites": [["Ba", "2i", 0.2018, 0.2765, 0.4317], ["Zn", "2i", 0.2007, 0.1119, 0.8946], ["P", "2i", 0.2972, 0.7689, 0.2855], ["P", "2i", 0.2949, 0.6887, 0.8998], ["O", "2i", 0.0677, 0.8857, 0.2974], ["O", "2i", 0.1112, 0.8447, 0.9061], ["O", "2i", 0.2153, 0.5218, 0.7534], ["O", "2i", 0.2702, 0.6275, 0.0901], ["O", "2i", 0.2951, 0.6521, 0.426], ["O", "2i", 0.4315, 0.2311, 0.1031], ["O", "2i", 0.4559, 0.1087, 0.7033]], "relaxed_in": "r²SCAN", "starting_structure": "a measured one from the Crystallography Open Database"}, "values": {"stable_charges": null, "transition_levels": null}, "ground_state": {"method": "r²SCAN", "program": "our DFT code", "energy_above_hull_meV_per_atom": 0, "magnetic_order": "none"}, "notes_on_the_results": {"notes": ["The band edges are HSE06's, by our DFT code, 6.5 eV apart. Aligned by the mean electrostatic potential, HSE06's valence-band top lies 0.87 eV below r²SCAN's, and its conduction-band bottom 0.40 eV above r²SCAN's, whose gap is 5.24 eV with the supercell's settings. Unless it is said below, a deep level stays put while those edges move, so its depth changes by that edge's shift.", "The defect's levels aren't settled, since at a charge of −1 the whole cell rearranged. Started from the same rearrangement, the perfect supercell gains nothing that matters in PBEsol, so the rearrangement is the defect's own, and reaches too far for this cell.", "The study goes on without counting those runs of the defect, so none of the numbers below is settled. That leaves no calculated state at a charge of −1, though one there may be stable. It may lie far lower, so any formation energy below may be far too high, and any charge beyond those that were calculated is a guess. As the Fermi level rises through the gap, the defect's charge goes from +1 to 0. (+1/0) lies 5.22 eV above the valence-band top and 1.29 eV below the conduction-band bottom: its electron traps itself on a single Zn (one with 5 O neighbours). That comes from the closed shell's own orbital, counted from the band edge, which avoids the self-interaction that spreads such a carrier. This level moves with that edge, so HSE06's shift is no part of its depth. A missing state could only deepen the donor level.", "At a charge of +1, it has 9 O at 2.43 to 2.87 Å, where Ba had 10 O at 2.70 to 3.19 Å (of which 1 O is now 3.50 Å away). At a charge of 0 the defect has the trapped electron. 60% of its orbital is on one Zn, with 21% in all on three O nearby. The Zn's 5 bonds to O, of 2.02 to 2.30 Å, lengthen by between 0.08 and 0.53 Å. The Zn moves 0.28 Å relative to those neighbours.", "Formation energy, not settled: 0.64 eV with the Fermi level in mid-gap (−2.61 eV at the valence-band top and 2.60 eV at the conduction-band bottom), under the conditions of growth that favour the defect most, with chemical potentials, counted from the elements at 0 K, of −6.40 eV for Nd and −5.32 eV for Ba, in equilibrium with solid BaZn₂(PO₄)₂ from the Materials Project, solid Zn₂P₂O₇ from the Materials Project, solid ZnP₂ from the Materials Project and solid NdPO₄ from the Materials Project. Where the energy is below zero, the defect would form until it had moved the Fermi level.", "At a charge of 0 the defect can capture a hole from the valence-band top, which frees 5.22 eV. Its luminescence isn't settled, since its levels aren't, so these numbers are only for information. The atoms then move, by 4.5 amu^½ Å in mass-weighted distance, and give 1.91 eV to phonons, so the emission peaks at 3.31 eV. Of that relaxation, 0.37 eV is the correction for the cell's size, mostly for the ions' polarisation beyond it. The motion and its forces are only those within the cell. By the forces that set off that motion, the phonons' mean energy is 52 meV, and so the Huang–Rhys factor is 37. That makes the band 0.74 eV wide at half its height in the cold, and 0.85 eV at 300 K. The two states' parabolas cross 1.4 eV up, which is the classical barrier to capture without light. Any error in HSE06's gap passes into these energies.", "At a charge of −1 at least one starting structure didn't settle, or rearranged the whole cell, and is left out. The 4f electrons of Nd are held in the core, so any band edge, level or trapping that they would bring is left out.", "These further numbers aren't settled. A state at a charge of −1 isn't counted, since the whole cell rearranged. If it is counted, then by r²SCAN's own states, at +1, 0 and −1, without the trapped one, (+1/−1) lies 1.41 eV below the conduction-band bottom."]}, "run_times": {"this_property": ["Our DFT code, r²SCAN single point (22 atoms, 36 k-points): 15 s on 4 vCPUs (AMD EPYC).", "Our DFT code, HSE06 single point with band energies (22 atoms, 24 k-points, bands at 1 k-point): 89 s on 16 vCPUs (AMD EPYC).", "Our DFT code, r²SCAN single point with band energies (22 atoms, 72 k-points, bands at 4 k-points): 10 s on 16 vCPUs (AMD EPYC).", "Our DFT code, r²SCAN DFPT Γ-point phonons, permittivity and Born charges with their ground state (22 atoms, 36 k-points, further k-points of its own for the field's response): 50 s on 16 vCPUs (AMD EPYC).", "pydefect, finite-size charge corrections, 18 runs: 2 to 4 s each on 4 vCPUs, summing to 42 s.", "Its runs, timed or not, include those on the perfect crystal, and any on an element, but not those behind its hull of competing phases."]}}